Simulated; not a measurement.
{"formula": "PdPt3Ga2", "space_group": "Pmc2_1", "property": "relaxed structure and formation energy", "method": {"name": "r²SCAN", "program": "our DFT code", "known_error": "On alloys and other crystals with few anions or none in our tests, it missed measured formation enthalpies by 0.05 eV per atom and volumes by 1.5% on average. Its competing phases and elements may have used any of our builds. Put on one zero, their energies agreed within 0.13 meV per atom in nine of ten, but about one magnetic run in fifty ended in another state."}, "notes": ["A learned potential took the relaxation's first steps, and DFT finished it. No distortion of lower symmetry was looked for, except any that an order of spins or orbitals brings, so the crystal may be unstable against one.", "The values with spin–orbit coupling rest on a further run, with no atom moved. All the others leave it out. In our tests on six compounds, our DFT code and VASP differed by 0.01 eV per atom on average in the coupling's effect on the formation energy.", "The hull is built from a list of measured and predicted phases of these elements, in the same method. Most of those were relaxed by a learned potential and then loosely by DFT, which in a few left the potential's cell as it was.", "In our tests the cohesive energies of 22 transition metals missed by 0.4 eV per atom on average, and a compound carries its elements' errors in proportion.", "The states at the Fermi level are averaged over about 0.1 eV.", "A label such as Pt1 counts that element's sites, in the structure's order.", "The formation energy is relative to fcc Pd (ferromagnetic in r²SCAN, unlike the real metal; the moments lower that metal by about 10 meV per Pd atom), fcc Pt and α-Ga.", "Our list of phases has no other structure of this formula, so none was compared."], "structure": {"cell": {"a": 4.068, "b": 7.859, "c": 5.567}, "sites": [["Pd", "2a", 0, 0.0439, 0], ["Pt", "2a", 0, 0.3184, 0.3823], ["Pt", "2b", 0.5, 0.182, 0.704], ["Pt", "2b", 0.5, 0.4524, 0.0845], ["Ga", "2a", 0, 0.3557, 0.8396], ["Ga", "2b", 0.5, 0.14, 0.2501]], "relaxed_in": "r²SCAN", "before_relaxation": {"source": "a guess, made by putting other elements into another crystal's structure, and relaxing or resizing it with learned potentials", "space_group": "Pmc2_1", "cell": {"a": 4.086, "b": 7.87, "c": 5.542}, "sites": [["Pd", "2a", 0, 0.0424, 0], ["Pt", "2a", 0, 0.319, 0.3817], ["Pt", "2b", 0.5, 0.1807, 0.7041], ["Pt", "2b", 0.5, 0.4543, 0.0828], ["Ga", "2a", 0, 0.3542, 0.8438], ["Ga", "2b", 0.5, 0.1422, 0.2436]]}}, "values": {"formation_energy_eV_per_atom": -0.611, "energy_above_hull_meV_per_atom": 0, "cohesive_energy_eV_per_atom": 5.08, "band_gap_eV": 0.0, "states_at_fermi_level_per_eV_per_atom": 0.41, "unenhanced_sommerfeld_coefficient_mJ_per_K2_per_mol_of_atoms": 0.98, "density_g_per_cm3": 15.51, "volume_Å3_per_atom": 14.83, "magnetic_order": "none", "formation_energy_with_spin_orbit_eV_per_atom": -0.578, "band_gap_with_spin_orbit_eV": 0.0, "states_at_fermi_level_with_spin_orbit_per_eV_per_atom": 0.43, "dimensions_of_bonding": 3, "is_polar": true, "nearest_neighbours_Å": {"Pt–Ga": 2.54, "Pd–Ga": 2.58}, "neighbours": {"Pd": "5 Ga (2 at 2.58, 1 at 2.61 and 2 at 2.86 Å), 6 Pt at 2.83 to 3.03 Å and 2 Pd at 2.87 Å", "Pt1": "5 Ga (4 at 2.56 to 2.58 and 1 at 3.04 Å), 6 Pt (2 at 2.83, 2 at 2.91 and 2 at 2.94 Å) and 2 Pd at 2.92 and 3.03 Å", "Pt2": "5 Ga (4 at 2.54 to 2.56 and 1 at 3.06 Å), 4 Pd (2 at 2.83 and 2 at 2.93 Å) and 4 Pt (2 at 2.91, 1 at 2.95 and 1 at 3.00 Å)", "Pt3": "5 Ga (2 at 2.56, 1 at 2.62 and 2 at 2.90 Å) and 8 Pt at 2.83 to 3.00 Å", "Ga1": "9 Pt (6 at 2.56 to 2.57 and 3 at 2.90 to 3.04 Å) and 1 Pd at 2.61 Å", "Ga2": "6 Pt (5 at 2.54 to 2.62 and 1 at 3.06 Å) and 4 Pd (2 at 2.58 and 2 at 2.86 Å)"}, "shortest_distances_of_other_pairs_Å": {"Ga–Ga": 3.5}, "lowest_mixture_of_other_formulas": [{"formula": "PdPtGa", "space_group": "Pnma", "share_of_atoms": 0.5, "formation_energy_eV_per_atom": -0.641, "structure_is_from": "Alexandria"}, {"formula": "Pt2Ga", "space_group": "Pnma", "share_of_atoms": 0.5, "formation_energy_eV_per_atom": -0.576, "structure_is_by_analogy": true}], "energy_above_that_mixture_meV_per_atom": -2}, "notes_on_the_results": {"notes": ["The relaxed crystal is itself among the listed phases, one built by analogy with a form of RhPt₃Ga₂.", "No lower state came from starting with parallel spins."]}, "run_times": {"relaxation_and_ground_state": ["The learned potential PET-MAD, first guess at the structure, which DFT may not use (12 atoms): 9 s on 4 vCPUs (AMD EPYC).", "Our DFT code, r²SCAN single point, 5 runs (12 atoms): from 22 s (200 k-points, light settings) to 50 s (490 k-points) on 4 vCPUs (AMD EPYC), summing to 2.9 min.", "Our DFT code, r²SCAN relaxation, 2 runs (12 atoms): 16 s (210 k-points, 5 steps) and 27 s (490 k-points, 4 steps) on 16 vCPUs (AMD EPYC).", "Our DFT code, r²SCAN single point with band energies (12 atoms, 240 k-points, bands at 240 k-points): 31 s on 16 vCPUs (AMD EPYC).", "Our DFT code, r²SCAN single point with density of states (12 atoms, 108 k-points, 864-point k-mesh for the density of states): 17 s on 16 vCPUs (AMD EPYC).", "Our DFT code, r²SCAN+SOC single point with density of states (12 atoms, 108 k-points, 864-point k-mesh for the density of states): 55 s on 16 vCPUs (AMD EPYC).", "Together these used 51 vCPU-minutes."]}}